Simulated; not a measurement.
{"formula": "VNi6Cu", "space_group": "P-6m2", "property": "relaxed structure and formation energy", "method": {"name": "r²SCAN", "program": "dft", "known_error": "On magnetic metals in our tests, it missed measured formation enthalpies by 0.08 eV per atom and volumes by 2% on average. Its competing phases and elements may have used any of our builds. Put on one zero, their energies agreed within 0.13 meV per atom in nine of ten, but about one magnetic run in fifty ended in another state."}, "notes": ["A learned potential took the relaxation's first steps, and DFT finished it. No distortion of lower symmetry was looked for, except any that an order of spins or orbitals brings, so the crystal may be unstable against one.", "The hull is built from a list of measured and predicted phases of these elements, in the same method. Most of those were relaxed by a learned potential and then loosely by DFT, which in a few left the potential's cell as it was.", "In our tests the cohesive energies of 22 transition metals missed by 0.4 eV per atom on average, and a compound carries its elements' errors in proportion.", "The states at the Fermi level are averaged over about 0.1 eV.", "A label such as Ni1 counts that element's sites, in the structure's order.", "The formation energy is relative to bcc V, ferromagnetic fcc Ni and fcc Cu.", "Our list of phases has no other structure of this formula, so none was compared."], "caution": "Some of these results are doubtful; see the notes after them.", "structure": {"cell": {"a": 4.987, "c": 4}, "sites": [["V", "1a", 0, 0, 0], ["Ni", "3j", 0.5004, 0.4996, 0], ["Ni", "3k", 0.8319, 0.1681, 0.5], ["Cu", "1d", "1/3", "2/3", 0.5]], "relaxed_in": "r²SCAN", "before_relaxation": {"source": "a calculated one from the Alexandria database", "space_group": "P-6m2", "cell": {"a": 5.045, "c": 4.046}, "sites": [["V", "1a", 0, 0, 0], ["Ni", "3j", 0.5003, 0.4997, 0], ["Ni", "3k", 0.8324, 0.1676, 0.5], ["Cu", "1d", "1/3", "2/3", 0.5]]}}, "values": {"formation_energy_eV_per_atom": -0.045, "energy_above_hull_meV_per_atom": 67, "cohesive_energy_eV_per_atom": 4.61, "band_gap_eV": 0.0, "states_at_fermi_level_per_eV_per_atom": 0.8, "unenhanced_sommerfeld_coefficient_mJ_per_K2_per_mol_of_atoms": 1.88, "density_g_per_cm3": 9.0, "volume_Å3_per_atom": 10.77, "magnetic_order": "antiferromagnetic", "kind_of_order_is_decided_in_this_method": false, "net_moment_μB_per_formula_unit": 0.0, "dimensions_of_bonding": 3, "is_polar": false, "nearest_neighbours_Å": {"Ni–Ni": 2.46, "Ni–Cu": 2.47, "V–Ni": 2.47}, "neighbours": {"V": "12 Ni (6 at 2.47 and 6 at 2.49 Å) [anticuboctahedron]", "Ni1": "8 Ni (4 at 2.46, 2 at 2.49 and 2 at 2.50 Å), 2 Cu at 2.47 Å and 2 V at 2.49 Å [anticuboctahedron]", "Ni2": "8 Ni (4 at 2.46, 2 at 2.47 and 2 at 2.52 Å), 2 V at 2.47 Å and 2 Cu at 2.49 Å [anticuboctahedron]", "Cu": "12 Ni (6 at 2.47 and 6 at 2.49 Å) [anticuboctahedron]"}, "shortest_distances_of_other_pairs_Å": {"V–Cu": 3.51, "V–V": 4.0, "Cu–Cu": 4.0}, "lowest_mixture_of_other_formulas": [{"formula": "VNi3", "space_group": "I4/mmm", "share_of_atoms": 0.5, "formation_energy_eV_per_atom": -0.223, "structure_is_from": "the Materials Project"}, {"formula": "Ni", "share_of_atoms": 0.375}, {"formula": "Cu", "share_of_atoms": 0.125}], "energy_above_that_mixture_meV_per_atom": 67}, "notes_on_the_results": {"notes": ["The magnetic order is undecided, since the lowest states are too close to rank with confidence. DFT often gives a metal weak moments that the real one lacks, so this one's may not be real."]}, "run_times": {"relaxation_and_ground_state": ["The learned potential PET-OMat, first guess at the structure, which DFT may not use (8 atoms): 9 s on 4 vCPUs (AMD EPYC).", "r²SCAN single point, 8 runs (8 atoms): from 16 s (640 k-points, light settings) to 99 s (1,200 k-points, spin-polarised) on 4 vCPUs (Intel Xeon), summing to 6.3 min.", "r²SCAN single point, 4 runs (16 atoms, spin-polarised): from 23 s to 75 s (both of those: 320 k-points, light settings) on 16 vCPUs, summing to 2.8 min.", "r²SCAN relaxation, 3 runs: from 10 s (8 atoms, 576 k-points, spin-polarised, 5 steps) to 63 s (16 atoms, 600 k-points, spin-polarised, 4 steps) on 16 vCPUs (AMD EPYC), summing to 86 s.", "r²SCAN single point with band energies (16 atoms, 600 k-points, bands at 236 k-points, spin-polarised): 2.5 min on 16 vCPUs (Intel Xeon).", "Together these used 2.2 vCPU-hours."]}}